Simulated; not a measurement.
{"formula": "Y4RhTe2Se", "space_group": "P2/m", "property": "orbital make-up of the electronic states", "method": {"name": "r²SCAN+rVV10, with Löwdin's projections of the states", "program": "our DFT code", "known_error": "In our tests on 61 crystals, our DFT code and VASP agreed within 0.05 eV on a centre and 1 point on a share nine times in ten, but another choice of orbitals often changes a share by 10 to 60% of itself, and typically moves a centre by 0.1 eV, or by 0.3 for an early metal's d and 0.7 for a metal's p."}, "notes": ["Our DFT code projects the states on free atoms' orbitals, made orthogonal by Löwdin's method, and our own script averages over energy, so counts and shares are approximate.", "A shell's centre is the mean energy of the middle 80% of its filled states, over all its element's atoms, and its marks are the means around their 10% and 90% points. Its count includes its share of the bonds, so a formally empty shell has one too.", "Energies are from the Fermi level, and states are counted down to −12 eV, or −17 for Y 4d, Te 5s, Te 5p and Se 4p. A shell may have gaps between its marks, so its centre is a mean and needn't be a level. Weight in a distant band can pull a mark far out, and the centre too.", "Densities of states are of both spins, and are converged to about 5%, except beside narrow peaks and in dips. Those at the Fermi level are averaged over about 0.1 eV, so beside a steep edge they take in its tail.", "The rest of the states lies in shells that aren't named, such as most elements' outer s, or in no orbital, as between the atoms. Most metals' empty p shells aren't projected on, so their neighbours' counts and shares take in part of that weight.", "The d shell of Y is wide enough to take in part of the neighbours' states, so its weight in the filled states and at the Fermi level can be too high.", "These states are calculated without spin–orbit coupling, which would split Se 4p and Te 5p."], "structure": {"cell": {"a": 7.35, "b": 4.118, "c": 7.436, "beta": 108.86}, "sites": [["Y", "2m", 0.2473, 0, 0.7798], ["Y", "2n", 0.2186, 0.5, 0.207], ["Rh", "1a", 0, 0, 0], ["Te", "1f", 0, 0.5, 0.5], ["Te", "1g", 0.5, 0, 0.5], ["Se", "1e", 0.5, 0.5, 0]], "relaxed_in": "r²SCAN+rVV10", "starting_structure": "a calculated one from the Alexandria database"}, "values": {"filled_shells": {"Y 4d": {"electrons_per_atom": 2.0, "centre_eV": -2.87, "lower_mark_eV": null, "upper_mark_eV": -0.2}, "Rh 4d": {"electrons_per_atom": 8.4, "centre_eV": -2.55, "lower_mark_eV": -3.2, "upper_mark_eV": -2.1}, "Te 5s": {"electrons_per_atom": 1.7, "centre_eV": -12.22, "lower_mark_eV": -12.7, "upper_mark_eV": -11.4}, "Te 5p": {"electrons_per_atom": 4.6, "centre_eV": -3.83, "lower_mark_eV": -5.2, "upper_mark_eV": -2.3}, "Se 4p": {"electrons_per_atom": 4.6, "centre_eV": -4.81, "lower_mark_eV": -5.7, "upper_mark_eV": -3.5}}, "states_at_the_fermi_level_per_eV_per_atom": 0.6, "mean_states_per_eV_per_atom_in_ranges_from_the_fermi_level": {"−1.5 to 0 eV": 0.25, "−0.3 to 0 eV": 0.71, "0 to 0.3 eV": 0.52, "0 to 1.5 eV": 0.52}, "shares_at_the_fermi_level_percent": {"Y 4d": 74, "Te 5p": 4, "Rh 4d": 4, "Se 4p": 1, "the rest": 16}, "states_at_the_fermi_level_per_eV_per_atom_of_its_element": {"Y 4d": 0.89, "Rh 4d": 0.21, "Te 5s": 0.01, "Te 5p": 0.11, "Se 4p": 0.071}}, "ground_state": {"method": "r²SCAN+rVV10", "program": "our DFT code", "energy_above_hull_meV_per_atom": 36, "magnetic_order": "none"}, "notes_on_the_results": {"notes": ["Part of Y 4d lies far down, among the s bands, which pull its lower mark down to −7.6 eV, so that isn't given as a value.", "Within 1.5 eV of the Fermi level the density of states, per eV and atom and averaged over about 0.1 eV, is highest (0.75) at −0.20 eV. It stays above half of that from −0.47 to +0.62 eV. Unaveraged, it is under 0.002, as in a gap or a very light band, from about −1.62 to −1.07 eV."]}, "run_times": {"this_property": ["Our DFT code, r²SCAN+rVV10 single point with density of states (8 atoms, 225 k-points, 1,600-point k-mesh for the density of states): 35 s on 16 vCPUs (AMD EPYC)."]}}